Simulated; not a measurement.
{"formula": "ZrO2", "space_group": "Fm-3m", "property": "the electronic and static permittivities, Born charges and optical vibrations at Γ", "method": {"name": "the dielectric response, starting from the crystal as relaxed in revPBE", "program": "our DFT code", "run_in": "revPBE", "as_run": ["Our DFT code calculated the response to a field and the vibrations at Γ by perturbation theory in revPBE, for the relaxed crystal."], "by_quantity": ["birefringence: revPBE, of the electrons alone, at long wavelengths; in size", "refractive index: revPBE, of the electrons alone, at long wavelengths"], "in_general": "Perturbation theory gives the electronic permittivity and, except in most magnets, the Born charges. Where it can't take the ground state's functional, another stands in. Harmonic vibrations give the ions' part. Against measurements, r²SCAN's electronic permittivity was typically 5% off (HSE06's 2%), at worst 31% high or 66% low, and the top frequency 3%. Across 120 crystals, r²SCAN's static permittivity was typically 4% off below 20, and 21% above. Our DFT code gives the electrons' response and force constants. A repeat uses VASP. Our own scripts take slopes where runs give only forces or Berry phases, impose symmetry and sum rules, find the modes, and apply Gonze and Lee's formulas.", "caveats": ["Pure ZrO₂ is cubic only when very hot. Cubic crystals measured at room temperature usually hold Y or Ca, with O vacancies. This is the pure oxide."]}, "notes": ["Our DFT code calculated the response to a field and the vibrations at Γ by perturbation theory in revPBE, for the relaxed crystal."], "structure": {"cell": {"a": 5.14}, "sites": [["Zr", "4a", 0, 0, 0], ["O", "8c", 0.25, 0.25, 0.25]], "relaxed_in": "revPBE", "starting_structure": "a measured one from the Crystallography Open Database"}, "values": {"electronic_permittivity": 5.82, "static_permittivity": 55.1, "refractive_index": 2.413, "birefringence": 0, "lowest_optical_vibration_at_Γ_in_cm⁻¹": 203, "highest_vibration_at_Γ_without_the_longitudinal_shift_in_cm⁻¹": 540, "highest_vibration_at_Γ_with_the_longitudinal_shift_in_cm⁻¹": 624}, "notes_on_the_results": {"notes": ["Electronic permittivity ε∞, with the ions held: 5.82. Well below the gap and above the vibrations, the mean gives a refractive index of 2.413.", "Born charges in e, as means over directions: Zr +5.76, O −2.88.", "Static permittivity, with the ions free and the cell held: 55.1. The ions' part comes from the vibration at 203 cm⁻¹, whose kinetic energy is 74% O and 26% Zr.", "Optical vibrations at Γ, without the longitudinal shift, in cm⁻¹: 203* (×3), 540 (×3). Those marked * are infrared-active. The lowest one's kinetic energy is 74% O and 26% Zr, and the highest one's 100% O. With the field that a long polar wave brings, the highest frequency in any direction is 624 cm⁻¹, and that vibration's kinetic energy is 74% O and 26% Zr."]}, "run_times": {"this_calculation": ["Our DFT code, revPBE DFPT Γ-point phonons, permittivity and Born charges with their ground state (3 atoms, 7×7×7 k-mesh, 8×8×8 k-mesh for the field's response in a reduced basis): 15 s on 4 vCPUs (AMD EPYC)."]}}